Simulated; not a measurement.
{"material": "amorphous Zn₀.₈Ta₀.₂O₁.₃ on monolayer WS₂", "family": "amorphous insulators on monolayer channels", "design": {"channel": "WS2", "host": "Zn", "guest": "Ta", "share": 0.2, "nitrogen": 0}, "what": "one periodic stack of amorphous Zn₀.₈Ta₀.₂O₁.₃ and monolayer WS₂, with two interfaces", "formula": "Ta12W12Zn48H8O82S24", "method": "A stack is periodic, with one perfect trigonal prismatic sheet of 12 formula units between the two faces of a film of the insulator. The film was melted and quenched alone by the learned potential PET-MAD, with every mass set to 25 u, and four hydrogens on each face, which extra anions balance (two H₂O in an oxide). Restraints kept it within 21 Å, the anions apart, and each hydrogen on an anion near its face. That potential, with D3's dispersion, laid the sheet on the film and set the stack's height. Then r²SCAN+rVV10 relaxed its atoms for up to about eight steps at Γ, and r²SCAN at one other k-point lined up the sheet and the film's middle by the potentials at their atoms. The insulator's edges are medians over 6 cells of the glass alone, which PET-MAD quenched and r²SCAN relaxed. They are from PBE0 with 1/ε∞ of exact exchange, in one snapshot of PET-MAD's zero-point and 300 K vibrations. The sheet is cut from the 2H crystal, as r²SCAN+rVV10 relaxes that. Its edges are the free sheet's in HSE06, each moved as spin–orbit coupling moves r²SCAN's. The code is our DFT code, but for the crystal, the spin–orbit shifts and the glass's ε∞, which are VASP's.", "check_against_measurements": {"summary": "This method failed its check, against 20 barriers for holes by photoemission on MoS₂ and WS₂ of one or more layers. A change of insulator was 1.31 eV off (root mean square), where 0.5 was allowed and predicting no change gives 1.28. The values were 1.0 eV off, and the worst, one each of TiO₂ and ZnO, 2.5 eV. Three changes of channel on silica were 0.95 eV off, against 0.57. Six conduction edges by internal photoemission were from 0.4 eV too low to 1.4 eV too high. These figures are from before hydrogen was tethered to the anions in the melt. The channel's gap, which the barrier for electrons subtracts, is unchecked, as are the density, the permittivity and the bonds.", "properties": {}}, "caveats": ["The barriers rest on the dipoles of the film's faces, which the potential and the assumed amount of hydrogen set, and the standard errors leave that out. The potential feels no long-range field, and nothing keeps a film unpolarised. So a stack's barriers are for the film's middle, between faces whose own can differ by 2 eV. An insulator that is grown on a sheet may meet it quite differently, and its screening of the sheet's gap isn't included.", "A stack has a gap if r²SCAN gives it over 0.3 eV at its one k-point. The others are averaged in, and the mean is unsound if they are the majority.", "By our own rule, a cell is partly crystallised if its cations' strongest Bragg peak is over half a perfect crystal's. Glassy ones have 0.15 to 0.4 of it, and some lie between.", "The hybrid's gaps of these glasses can miss those of real films by about 2 eV either way. Silica's is 9.9 eV against a measured 8.9 (Afanas'ev and Stesmans, 2000).", "The quick quench leaves defects in some films, such as molecules of water, or silicon with under four anions."], "this_stack": {"electron_barrier_ev": 0.793, "hole_barrier_ev": 1.383, "r2scan_gap_at_one_k_point_ev": 2.207}, "mean_of_all_stacks": {"electron_barrier_ev": 0.797, "hole_barrier_ev": 1.379, "percent_with_a_gap": 100.0}, "partly_crystallised": false, "strongest_bragg_peak_of_the_cations": 0.207, "closest_pair_across_without_hydrogen": {"atoms": "S–Zn", "angstrom": 2.52}, "hydrogens_on_no_anion": 0, "quench_ps": 16.2, "structure_from_learned_potential": {"lattice_angstrom": [[10.97, 0.0, 0.0], [-5.485, 9.5, 0.0], [0.0, 0.0, 25.738]], "sites_fractional": [["W", 0.1446, 0.6624, 0.0587], ["S", 0.8101, 0.3272, 0.9977], ["S", 0.8123, 0.3295, 0.1186], ["W", 0.3103, 0.9965, 0.059], ["S", 0.9796, 0.6646, 0.9983], ["S", 0.9771, 0.6629, 0.1189], ["W", 0.1445, 0.1628, 0.0569], ["S", 0.8122, 0.8291, 0.9969], ["S", 0.8091, 0.8284, 0.1186], ["W", 0.311, 0.4966, 0.0563], ["S", 0.9776, 0.1632, 0.9964], ["S", 0.9783, 0.1623, 0.118], ["W", 0.4788, 0.8297, 0.0576], ["S", 0.1428, 0.4972, 0.9967], ["S", 0.1454, 0.4954, 0.1185], ["W", 0.477, 0.3282, 0.0565], ["S", 0.1453, 0.9951, 0.9972], ["S", 0.144, 0.9988, 0.1191], ["W", 0.6444, 0.6628, 0.0572], ["S", 0.3118, 0.3292, 0.9955], ["S", 0.3115, 0.3314, 0.1167], ["W", 0.8115, 0.9956, 0.0575], ["S", 0.479, 0.6639, 0.9959], ["S", 0.4769, 0.6622, 0.117], ["W", 0.6443, 0.1618, 0.0585], ["S", 0.3111, 0.8303, 0.9985], ["S", 0.312, 0.8296, 0.1191], ["W", 0.8123, 0.4952, 0.0576], ["S", 0.4771, 0.1598, 0.9978], ["S", 0.4779, 0.1644, 0.119], ["W", 0.9781, 0.8307, 0.0586], ["S", 0.646, 0.4958, 0.9965], ["S", 0.6443, 0.4939, 0.1165], ["W", 0.9784, 0.3293, 0.0577], ["S", 0.6449, 0.9968, 0.9971], ["S", 0.6452, 0.9955, 0.1186], ["Zn", 0.2809, 0.8457, 0.4875], ["O", 0.3686, 0.9502, 0.4237], ["Zn", 0.9893, 0.2812, 0.8354], ["O", 0.9401, 0.7118, 0.7094], ["O", 0.7657, 0.0764, 0.3948], ["Zn", 0.9576, 0.8879, 0.6869], ["O", 0.5428, 0.2838, 0.8916], ["O", 0.956, 0.1025, 0.4721], ["O", 0.2266, 0.8836, 0.7702], ["Zn", 0.3836, 0.1317, 0.4098], ["O", 0.3795, 0.4088, 0.6338], ["Zn", 0.9578, 0.2384, 0.4241], ["O", 0.8059, 0.9256, 0.7041], ["O", 0.2243, 0.9371, 0.2326], ["O", 0.1244, 0.2075, 0.5586], ["O", 0.7265, 0.6492, 0.7838], ["O", 0.0579, 0.2257, 0.2405], ["Zn", 0.329, 0.1215, 0.2659], ["O", 0.7055, 0.8138, 0.385], ["Zn", 0.7573, 0.676, 0.3686], ["Ta", 0.6652, 0.0557, 0.8101], ["O", 0.5878, 0.9957, 0.6313], ["O", 0.4582, 0.1299, 0.7075], ["O", 0.3302, 0.3674, 0.3325], ["Zn", 0.9241, 0.6863, 0.4662], ["Zn", 0.1712, 0.1778, 0.3565], ["O", 0.171, 0.3871, 0.4457], ["O", 0.4392, 0.4837, 0.8537], ["O", 0.1574, 0.5913, 0.6944], ["O", 0.7537, 0.1369, 0.5477], ["Zn", 0.1348, 0.5866, 0.2709], ["O", 0.6057, 0.8887, 0.4805], ["O", 0.4843, 0.5485, 0.4321], ["Zn", 0.4641, 0.7077, 0.4494], ["Zn", 0.6533, 0.2697, 0.7285], ["Zn", 0.5443, 0.398, 0.2115], ["Zn", 0.0542, 0.5742, 0.8648], ["Zn", 0.3035, 0.4645, 0.3897], ["O", 0.1811, 0.9556, 0.5121], ["Ta", 0.8067, 0.766, 0.5602], ["O", 0.7083, 0.4235, 0.5026], ["Zn", 0.5152, 0.6031, 0.6184], ["O", 0.143, 0.0627, 0.7116], ["O", 0.1901, 0.7654, 0.5936], ["Zn", 0.9263, 0.1242, 0.5467], ["O", 0.6101, 0.7859, 0.2867], ["Ta", 0.7015, 0.9444, 0.3353], ["Ta", 0.8152, 0.5638, 0.7536], ["O", 0.1863, 0.7576, 0.3132], ["O", 0.6581, 0.8871, 0.8116], ["O", 0.7783, 0.9226, 0.5699], ["O", 0.7619, 0.5623, 0.4251], ["Zn", 0.5759, 0.0118, 0.4294], ["Zn", 0.8072, 0.4642, 0.2912], ["O", 0.5785, 0.2786, 0.5999], ["Zn", 0.4775, 0.4586, 0.7068], ["O", 0.4961, 0.7483, 0.5864], ["O", 0.3145, 0.6811, 0.4957], ["Zn", 0.7149, 0.4652, 0.6284], ["O", 0.5272, 0.3349, 0.4178], ["O", 0.985, 0.6402, 0.2489], ["Zn", 0.5966, 0.1533, 0.317], ["O", 0.4468, 0.9684, 0.539], ["Ta", 0.2919, 0.0637, 0.7457], ["O", 0.7927, 0.1979, 0.8565], ["Zn", 0.3325, 0.8402, 0.8275], ["Zn", 0.3942, 0.2687, 0.5883], ["O", 0.711, 0.1249, 0.7421], ["Ta", 0.5634, 0.4701, 0.4773], ["Ta", 0.7421, 0.3648, 0.4266], ["Zn", 0.6342, 0.8764, 0.666], ["Ta", 0.5961, 0.9457, 0.5559], ["O", 0.8841, 0.0199, 0.3062], ["O", 0.6828, 0.5449, 0.3092], ["O", 0.3054, 0.6811, 0.7878], ["O", 0.2852, 0.5543, 0.2575], ["O", 0.5261, 0.951, 0.3413], ["Ta", 0.0014, 0.4443, 0.6587], ["O", 0.3269, 0.1996, 0.7953], ["Zn", 0.6729, 0.2551, 0.5394], ["O", 0.9956, 0.1753, 0.7801], ["O", 0.408, 0.3444, 0.5178], ["Zn", 0.7304, 0.3388, 0.866], ["O", 0.1383, 0.4919, 0.5954], ["Zn", 0.3383, 0.6192, 0.7212], ["O", 0.9594, 0.4118, 0.2856], ["O", 0.6723, 0.3399, 0.2361], ["Ta", 0.9412, 0.234, 0.2933], ["Zn", 0.0022, 0.0291, 0.2455], ["Zn", 0.8883, 0.1273, 0.7165], ["O", 0.646, 0.4501, 0.7013], ["O", 0.8761, 0.4962, 0.9018], ["O", 0.9465, 0.7154, 0.5537], ["O", 0.3562, 0.6651, 0.3779], ["O", 0.7407, 0.1277, 0.2854], ["O", 0.2989, 0.0682, 0.6131], ["Zn", 0.7864, 0.9277, 0.4491], ["O", 0.0026, 0.2737, 0.6646], ["O", 0.8865, 0.4635, 0.606], ["O", 0.6449, 0.6381, 0.5194], ["Zn", 0.4846, 0.0919, 0.6333], ["O", 0.9663, 0.5871, 0.7983], ["O", 0.0456, 0.2629, 0.3538], ["Zn", 0.1806, 0.2497, 0.7586], ["Zn", 0.5001, 0.3569, 0.8281], ["O", 0.1974, 0.7657, 0.882], ["O", 0.8849, 0.8363, 0.4828], ["O", 0.7095, 0.6413, 0.6168], ["O", 0.9574, 0.7713, 0.3512], ["Zn", 0.3022, 0.5224, 0.8234], ["Zn", 0.2706, 0.3733, 0.2575], ["Zn", 0.1824, 0.3423, 0.612], ["O", 0.6745, 0.373, 0.7954], ["O", 0.8624, 0.4156, 0.7089], ["Ta", 0.0635, 0.83, 0.2925], ["O", 0.9228, 0.3945, 0.4388], ["O", 0.3232, 0.4383, 0.7481], ["Zn", 0.681, 0.7804, 0.7577], ["O", 0.6335, 0.19, 0.459], ["O", 0.7311, 0.3348, 0.3541], ["O", 0.1415, 0.0329, 0.3045], ["Zn", 0.7214, 0.706, 0.2594], ["Zn", 0.0664, 0.0018, 0.4665], ["O", 0.438, 0.1727, 0.3292], ["O", 0.1279, 0.4482, 0.861], ["O", 0.3543, 0.2767, 0.226], ["O", 0.9197, 0.8308, 0.2436], ["O", 0.4894, 0.0259, 0.8263], ["O", 0.0768, 0.6622, 0.482], ["Zn", 0.2115, 0.2741, 0.4905], ["O", 0.2147, 0.1423, 0.4253], ["Zn", 0.0197, 0.5858, 0.554], ["Zn", 0.4221, 0.665, 0.308], ["O", 0.9887, 0.9071, 0.6122], ["O", 0.529, 0.687, 0.6975], ["Zn", 0.1255, 0.6851, 0.7522], ["Zn", 0.135, 0.533, 0.4618], ["Zn", 0.5154, 0.3806, 0.3409], ["O", 0.5813, 0.5881, 0.2093], ["Zn", 0.3285, 0.827, 0.3648], ["Ta", 0.1484, 0.9083, 0.5819], ["Zn", 0.2982, 0.6698, 0.5716], ["H", 0.2632, 0.8956, 0.2099], ["H", 0.4997, 0.5992, 0.2121], ["H", 0.9595, 0.651, 0.2139], ["H", 0.7124, 0.3079, 0.2098], ["H", 0.8512, 0.5679, 0.9069], ["H", 0.4855, 0.1827, 0.8908], ["H", 0.2337, 0.7805, 0.9169], ["H", 0.4299, 0.4738, 0.8909]]}, "structure_after_r2scan": {"lattice_angstrom": [[10.97, 0.0, 0.0], [-5.485, 9.5, 0.0], [0.0, 0.0, 25.738]], "sites_fractional": [["W", 0.0826, 0.6167, 0.0589], ["S", 0.7496, 0.2833, 0.9964], ["S", 0.75, 0.2832, 0.1182], ["W", 0.2495, 0.9509, 0.059], ["S", 0.9182, 0.621, 0.9985], ["S", 0.9149, 0.6168, 0.1197], ["W", 0.083, 0.1178, 0.0575], ["S", 0.751, 0.7845, 0.9968], ["S", 0.7488, 0.7853, 0.1188], ["W", 0.249, 0.4504, 0.0572], ["S", 0.9164, 0.1175, 0.9964], ["S", 0.9162, 0.117, 0.1187], ["W", 0.4169, 0.7837, 0.0583], ["S", 0.0825, 0.452, 0.9967], ["S", 0.0832, 0.4493, 0.1192], ["W", 0.4148, 0.282, 0.0565], ["S", 0.0832, 0.95, 0.9975], ["S", 0.0833, 0.9529, 0.1198], ["W", 0.5835, 0.6179, 0.0576], ["S", 0.2486, 0.2837, 0.9958], ["S", 0.2499, 0.2843, 0.1179], ["W", 0.7496, 0.951, 0.0575], ["S", 0.4167, 0.6178, 0.9965], ["S", 0.4161, 0.6158, 0.1184], ["W", 0.5824, 0.1167, 0.0575], ["S", 0.2494, 0.7838, 0.9987], ["S", 0.2504, 0.7837, 0.1198], ["W", 0.7508, 0.4502, 0.0572], ["S", 0.4142, 0.1141, 0.9966], ["S", 0.4171, 0.1187, 0.119], ["W", 0.9165, 0.7856, 0.059], ["S", 0.5838, 0.4508, 0.9961], ["S", 0.5819, 0.4471, 0.1164], ["W", 0.9168, 0.284, 0.0575], ["S", 0.5821, 0.95, 0.9966], ["S", 0.5834, 0.9511, 0.119], ["Zn", 0.3036, 0.8593, 0.4889], ["O", 0.396, 0.9668, 0.4251], ["Zn", 0.9941, 0.2758, 0.8314], ["O", 0.9474, 0.7191, 0.7108], ["O", 0.7721, 0.0886, 0.3941], ["Zn", 0.9617, 0.895, 0.6878], ["O", 0.5504, 0.2716, 0.8918], ["O", 0.9693, 0.109, 0.4706], ["O", 0.243, 0.8948, 0.763], ["Zn", 0.4037, 0.1451, 0.4104], ["O", 0.4, 0.428, 0.6264], ["Zn", 0.9761, 0.2504, 0.4245], ["O", 0.801, 0.9209, 0.6997], ["O", 0.248, 0.9514, 0.2351], ["O", 0.1448, 0.2176, 0.5565], ["O", 0.7484, 0.6748, 0.7926], ["O", 0.076, 0.2424, 0.2408], ["Zn", 0.3468, 0.1381, 0.2671], ["O", 0.72, 0.8294, 0.3856], ["Zn", 0.7729, 0.6924, 0.3693], ["Ta", 0.6656, 0.0489, 0.8129], ["O", 0.6094, 0.0098, 0.6332], ["O", 0.4708, 0.155, 0.7076], ["O", 0.3502, 0.3846, 0.3338], ["Zn", 0.9426, 0.6951, 0.4675], ["Zn", 0.1914, 0.1946, 0.358], ["O", 0.192, 0.4, 0.4466], ["O", 0.4699, 0.5043, 0.8418], ["O", 0.154, 0.5925, 0.6935], ["O", 0.7787, 0.1581, 0.55], ["Zn", 0.152, 0.601, 0.2744], ["O", 0.6266, 0.9022, 0.4834], ["O", 0.5095, 0.5671, 0.4331], ["Zn", 0.4846, 0.7239, 0.4512], ["Zn", 0.6636, 0.2771, 0.7319], ["Zn", 0.56, 0.4132, 0.2134], ["Zn", 0.0674, 0.5679, 0.8574], ["Zn", 0.3262, 0.4819, 0.3913], ["O", 0.2021, 0.9692, 0.5135], ["Ta", 0.833, 0.7828, 0.5632], ["O", 0.737, 0.4494, 0.5037], ["Zn", 0.5349, 0.5961, 0.5911], ["O", 0.147, 0.0767, 0.7098], ["O", 0.2139, 0.7822, 0.5972], ["Zn", 0.9468, 0.1352, 0.5461], ["O", 0.63, 0.7948, 0.2881], ["Ta", 0.714, 0.9589, 0.3343], ["Ta", 0.8131, 0.5751, 0.758], ["O", 0.2006, 0.7708, 0.3163], ["O", 0.6606, 0.8808, 0.8154], ["O", 0.7995, 0.9375, 0.5692], ["O", 0.7816, 0.5765, 0.4246], ["Zn", 0.5994, 0.0317, 0.4362], ["Zn", 0.825, 0.477, 0.2933], ["O", 0.5999, 0.2959, 0.6033], ["Zn", 0.4836, 0.4844, 0.7005], ["O", 0.5185, 0.7641, 0.591], ["O", 0.3354, 0.6917, 0.4991], ["Zn", 0.7336, 0.4804, 0.6352], ["O", 0.5468, 0.3483, 0.4194], ["O", 0.0012, 0.655, 0.2518], ["Zn", 0.6128, 0.1661, 0.3176], ["O", 0.468, 0.9806, 0.5393], ["Ta", 0.2996, 0.0784, 0.7438], ["O", 0.7994, 0.1942, 0.8564], ["Zn", 0.3293, 0.8424, 0.8246], ["Zn", 0.4143, 0.2761, 0.5881], ["O", 0.6975, 0.1159, 0.7443], ["Ta", 0.5852, 0.4839, 0.4774], ["Ta", 0.7659, 0.381, 0.4279], ["Zn", 0.6203, 0.8504, 0.6612], ["Ta", 0.6219, 0.9688, 0.5584], ["O", 0.8985, 0.0342, 0.3065], ["O", 0.7021, 0.5589, 0.3105], ["O", 0.2933, 0.6731, 0.7906], ["O", 0.3041, 0.5725, 0.2589], ["O", 0.5357, 0.9581, 0.3324], ["Ta", 0.005, 0.4427, 0.6577], ["O", 0.3366, 0.1939, 0.7989], ["Zn", 0.7217, 0.2977, 0.5471], ["O", 0.9817, 0.1724, 0.773], ["O", 0.43, 0.3566, 0.5176], ["Zn", 0.7403, 0.3369, 0.8663], ["O", 0.1502, 0.5039, 0.5938], ["Zn", 0.3316, 0.6202, 0.7242], ["O", 0.9778, 0.427, 0.2887], ["O", 0.6861, 0.3533, 0.2388], ["Ta", 0.959, 0.2483, 0.2939], ["Zn", 0.02, 0.0447, 0.2474], ["Zn", 0.8641, 0.1189, 0.7114], ["O", 0.6549, 0.4757, 0.7054], ["O", 0.8934, 0.4909, 0.9002], ["O", 0.9715, 0.7301, 0.5563], ["O", 0.3752, 0.6811, 0.3804], ["O", 0.7592, 0.1442, 0.2846], ["O", 0.3188, 0.0806, 0.6148], ["Zn", 0.8017, 0.9341, 0.4498], ["O", 0.0155, 0.2765, 0.6646], ["O", 0.8949, 0.4647, 0.6022], ["O", 0.6548, 0.6471, 0.5246], ["Zn", 0.508, 0.1083, 0.6371], ["O", 0.9695, 0.5828, 0.7948], ["O", 0.0623, 0.274, 0.3548], ["Zn", 0.1517, 0.2527, 0.7359], ["Zn", 0.5011, 0.3486, 0.8312], ["O", 0.1832, 0.7658, 0.8763], ["O", 0.899, 0.8417, 0.4852], ["O", 0.7301, 0.6564, 0.6181], ["O", 0.976, 0.7924, 0.3538], ["Zn", 0.3067, 0.5139, 0.821], ["Zn", 0.2885, 0.3907, 0.2585], ["Zn", 0.2024, 0.3607, 0.6067], ["O", 0.6855, 0.384, 0.797], ["O", 0.8566, 0.4064, 0.7032], ["Ta", 0.0815, 0.8463, 0.2949], ["O", 0.947, 0.41, 0.4393], ["O", 0.312, 0.4304, 0.7407], ["Zn", 0.6864, 0.7873, 0.7575], ["O", 0.6603, 0.2126, 0.4632], ["O", 0.7484, 0.3457, 0.3558], ["O", 0.1581, 0.0498, 0.3054], ["Zn", 0.744, 0.72, 0.2604], ["Zn", 0.0824, 0.0111, 0.4685], ["O", 0.455, 0.1877, 0.3309], ["O", 0.1355, 0.4367, 0.86], ["O", 0.3693, 0.2921, 0.2266], ["O", 0.9408, 0.8462, 0.244], ["O", 0.493, 0.0208, 0.8332], ["O", 0.0999, 0.6786, 0.4829], ["Zn", 0.2353, 0.2843, 0.4888], ["O", 0.2324, 0.1517, 0.4264], ["Zn", 0.0426, 0.5983, 0.5552], ["Zn", 0.4409, 0.6815, 0.3098], ["O", 0.0069, 0.9217, 0.6125], ["O", 0.5267, 0.6895, 0.7069], ["Zn", 0.1177, 0.6997, 0.7458], ["Zn", 0.1578, 0.5477, 0.4633], ["Zn", 0.5347, 0.3956, 0.3421], ["O", 0.6056, 0.6061, 0.2091], ["Zn", 0.3499, 0.8447, 0.3655], ["Ta", 0.1687, 0.9211, 0.5833], ["Zn", 0.3201, 0.6877, 0.5754], ["H", 0.2986, 0.9062, 0.2232], ["H", 0.5264, 0.621, 0.2132], ["H", 0.9717, 0.6656, 0.2175], ["H", 0.7188, 0.3093, 0.2144], ["H", 0.8736, 0.567, 0.9027], ["H", 0.4964, 0.1715, 0.8848], ["H", 0.2141, 0.7845, 0.912], ["H", 0.5557, 0.5939, 0.8475]]}, "definitions": "The barrier for holes is the channel's valence edge less the insulator's, and that for electrons is the insulator's conduction edge less the channel's. By our own rule, the glass's valence edge passes over one filled level for every 20 anions, which in oxides usually puts it 0.2 to 0.7 eV under the highest, and with nitrogen can put it further. Its conduction edge passes over up to as many empty levels that are spread over fewer than ten atoms.", "run_times": ["r²SCAN and HSE06 on the channel in our DFT code, 2 runs (3 to 12 atoms): 22 to 28 s each on 16 vCPUs (AMD EPYC, Intel Xeon).", "melt, quench and vibrations of the glass with PET-MAD, 6 runs (115 atoms): 2,824 to 3,117 s each on 4 vCPUs (AMD EPYC).", "r²SCAN relaxation of the glass in our DFT code, 6 runs (115 atoms): 147 to 1,244 s each on 16 vCPUs (AMD EPYC, Intel Xeon).", "levels of the glass in our DFT code, once with HSE06 and twice with dielectric-dependent PBE0, 6 runs (115 atoms): 307 to 850 s each on 16 vCPUs (AMD EPYC, Intel Xeon).", "melt and quench of the film with PET-MAD, 16 runs (150 atoms): 2,291 to 3,642 s each on 4 vCPUs (AMD EPYC).", "relaxation of the sheet on the film with PET-MAD and D3, 16 runs (186 atoms): 314 to 884 s each on 4 vCPUs (AMD EPYC, Intel Xeon).", "r²SCAN+rVV10 relaxation of the stack in our DFT code, 16 runs (186 atoms): 72 to 226 s each on 16 vCPUs (AMD EPYC, Intel Xeon)."]}